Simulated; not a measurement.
{"material": "amorphous Sn₅₃Zn₂₂Si₁₅In₁₀ oxide", "nominal_atomic_percent": {"In": 3.66, "O": 63.37, "Si": 5.49, "Sn": 19.41, "Zn": 8.06}, "how_its_cells_were_made": "The learned potential PET-MAD-S 1.6 cooled 6 melts of about 100 atoms (starting temperature 3400 to 3800 K) at 74 to 84 K/ps, with its pressure corrected to DFT's, to 45% of their starting temperature, and then to 300 K in a few ps. VASP, in r²SCAN+rVV10 without spin, then relaxed each glass's atoms and volume at 0 K. Springs kept the hot anions from pairing. So fast a quench leaves more disorder than a real glass has, and the composition may really crystallise or unmix.", "cells": 6, "density": {"method": "The volume that VASP's r²SCAN+rVV10 gave after the learned potential's quench.", "known_error": "It was 4% from the measured density (root mean square) in 45 oxide glasses and dense films.", "g_per_cm3": 5.84}, "thermal_conductivity": {"method": "Calculated by the harmonic theory of Allen and Feldman, in r²SCAN+rVV10 without spin, by our plane-wave PAW DFT code. That relaxed each cell's atoms again at its volume, to 0.003 eV/Å, and found its force constants by perturbation theory, at 500 eV and Γ. They were interpolated to 4×4×4 wavevectors, with the long-ranged forces of the Born charges. A mode's diffusivity sums its couplings to the others by the heat flux, and we gave that sum's delta function a Gaussian's standard deviation of 1.1 to 1.2 meV, which is four spacings of the lower half of the modes. The modes have Bose–Einstein statistics, and the structure is frozen at every temperature. Anharmonicity, the long free paths of sound waves, any electrons' heat and a film's interfaces are left out.", "known_error": "It usually reads low, and it failed its check on films. For about 55 bulk oxide glasses at room temperature, it gave a median 0.8 of the measured value, and 0.65 to 1.1 for eight in ten. About a quarter of those were measured as diffusivities, which we multiplied by our own heat capacities. For 19 oxide and nitride films the median was 0.8 too, but that range was 0.5 to 1.6, and it predicted the changes between one laboratory's films no better than assuming none. In–Zn and In–Ga–Zn oxides read 0.45 to 0.75, and no oxide of Hf or Zr could be checked. Other temperatures are nearly unchecked, and the cold values can be much lower still, as Si₃N₄'s was at 100 K.", "numerical_tests": "In tests on three to fourteen oxide cells each, other k-points, a higher cutoff or HSE06 moved the value at 300 K by under 2%. Twice the atoms moved Al₂O₃'s by 2%, and SiO₂'s by −1 ± 8%. VASP's force constants, with our own sum, agreed within 3% in two cells.", "cautions": ["Some of these results are doubtful; see the notes after them."], "at_300_k_w_per_m_k": 0.739, "its_standard_error_over_the_cells": 0.01, "by_cell_at_300_k_w_per_m_k": {"1": 0.705, "2": 0.691, "3": 0.744, "4": 0.738, "5": 0.774, "6": 0.784}, "thermal_diffusivity_at_300_k_mm2_per_s": 0.304, "by_temperature_w_per_m_k": {"100 K": 0.414, "150 K": 0.546, "200 K": 0.635, "250 K": 0.696, "300 K": 0.739, "400 K": 0.792, "500 K": 0.822, "600 K": 0.839}, "notes_on_the_results": {"cautions": ["In cell 1, some interpolated modes away from Γ are imaginary, and are left out."]}}, "minimum_thermal_conductivity": {"method": "Cahill and Pohl's formula, for comparison, with the speeds of sound from Voigt's averages of VASP's r²SCAN+rVV10 elastic constants. For those a learned potential proposed how the ions follow a strain.", "known_error": "For about 75 oxides and nitrides, the value at 300 K was a median 1.0 times the measured one, and 0.7 to 1.6 for eight in ten. Such cells' Young's moduli average about a fifth under the measured ones, so the speeds are probably a tenth low.", "longitudinal_and_transverse_speeds_km_per_s": [5.13, 2.66], "at_300_k_w_per_m_k": 0.96, "at_high_temperature_w_per_m_k": 1.1}, "thermodynamics": {"method": "Our harmonic sums over the same r²SCAN+rVV10 modes of our DFT code, at constant volume.", "known_error": "They weren't checked against measurements. They leave out anharmonicity, expansion, the glass transition and the configurational entropy.", "heat_capacity_j_per_g_k": {"100 K": 0.177, "150 K": 0.261, "200 K": 0.328, "250 K": 0.378, "300 K": 0.416, "400 K": 0.466, "500 K": 0.496, "600 K": 0.514}, "vibrational_entropy_at_300_k_j_per_k_and_mole_of_atoms": 19.6, "zero_point_energy_mev_per_atom": 71.9}, "vibrations": {"method": "Our sums over the same harmonic r²SCAN+rVV10 modes and Allen–Feldman diffusivities of our DFT code, with the cells pooled. A participation ratio is 1 where all atoms share a mode's energy equally.", "known_error": "They weren't checked against measurements. In four cells of various glasses, VASP's wavenumbers agreed within about 5 cm⁻¹ (root mean square). So small a cell describes the lowest band poorly, and overstates a localised mode's participation ratio.", "columns": ["per cent of the modes", "their mean diffusivity in mm²/s", "per cent of the conductivity at 300 K", "their mean participation ratio at Γ", "per cent of the infrared intensity at Γ, by the Born charges of every cell"], "by_wavenumber_per_cm": {"0 to 100": [9.2, 0.554, 22.4, 0.24, 1.2], "100 to 200": [19.5, 0.4, 33.3, 0.34, 5.3], "200 to 300": [16.4, 0.283, 18.5, 0.38, 12.5], "300 to 400": [11.3, 0.202, 8.2, 0.29, 12.0], "400 to 500": [12.0, 0.197, 7.3, 0.26, 17.9], "500 to 600": [11.2, 0.214, 6.3, 0.24, 17.8], "600 to 700": [9.0, 0.165, 3.2, 0.16, 9.9], "700 to 800": [4.6, 0.072, 0.6, 0.08, 5.3], "800 to 900": [2.6, 0.044, 0.2, 0.05, 5.0], "900 to 1000": [2.5, 0.076, 0.2, 0.06, 8.1], "1000 to 1100": [1.4, 0.063, 0.1, 0.04, 4.4], "1100 to 1200": [0.2, 0.034, 0.0, 0.02, 0.7]}}, "dielectric_response": {"method": "Perturbation theory in r²SCAN+rVV10 by our DFT code, on a shifted 2×2×2 mesh, with the ions' part from the harmonic modes at Γ. One soft mode can dominate that part in a cell, so these are medians over every cell.", "known_error": "These weren't themselves checked against measurements. In 356 oxide cells both constants were a median 2% above those of a method in VASP, whose static constant erred by about 25% against measured oxides. That one was 1.6 to 1.8 times too high for five of nine films with much La or Zr, and only 0.4 to 0.6 of the four highest measured constants, those of Nb₂O₅, SrTa₂O₆, LaLuO₃ and a bismuth borate.", "electronic_dielectric_constant": 3.9, "static_dielectric_constant": 13.3, "mean_born_charges_e": {"In": 3.34, "O": -2.0, "Si": 3.42, "Sn": 3.99, "Zn": 2.22}}, "run_times": ["r²SCAN+rVV10 relaxation, perturbation theory with a field and Allen–Feldman sums in our DFT code, 6 runs (98 to 101 atoms): 591 to 742 s each on 16 vCPUs (AMD EPYC)."]}